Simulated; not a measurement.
{"material": "amorphous ScYO₃ on monolayer WSe₂", "family": "amorphous insulators on monolayer channels", "design": {"channel": "WSe2", "host": "Sc", "guest": "Y", "share": 0.5, "nitrogen": 0}, "what": "one cell of amorphous ScYO₃", "formula": "Sc20Y20O60", "method": "Quenched from the melt with the learned potential PET-MAD, which also gave the vibrations, and relaxed with its cell in r²SCAN (our DFT code). The gap with vibrations is from one snapshot, so its difference from the gap at rest is noisy. A gap is at Γ. It passes over one filled level for every 20 anions, and up to as many empty ones that are spread over fewer than ten atoms. The optical permittivity is from r²SCAN in VASP.", "check_against_measurements": {"summary": "This method failed its check, against 20 barriers for holes by photoemission on MoS₂ and WS₂ of one or more layers. A change of insulator was 1.31 eV off (root mean square), where 0.5 was allowed and predicting no change gives 1.28. The values were 1.0 eV off, and the worst, one each of TiO₂ and ZnO, 2.5 eV. Three changes of channel on silica were 0.95 eV off, against 0.57. Six conduction edges by internal photoemission were from 0.4 eV too low to 1.4 eV too high. These figures are from before hydrogen was tethered to the anions in the melt. The channel's gap, which the barrier for electrons subtracts, is unchecked, as are the density, the permittivity and the bonds.", "properties": {}}, "caveats": ["By our own rule, a cell is partly crystallised if its cations' strongest Bragg peak is over half a perfect crystal's. Glassy ones have 0.15 to 0.4 of it, and some lie between.", "The hybrid's gaps of these glasses can miss those of real films by about 2 eV either way. Silica's is 9.9 eV against a measured 8.9 (Afanas'ev and Stesmans, 2000)."], "quench_ps": 13.8, "partly_crystallised": false, "density_g_cm3": 4.358, "optical_permittivity_zz": 3.976, "gap_ev": {"r2scan": 4.17, "hse06": 5.205, "dielectric_dependent_pbe0": 5.959, "dielectric_dependent_pbe0_with_vibrations": 5.64}, "cations": {"Sc": {"anions_around": 5.4, "median_bond_angstrom": 2.089}, "Y": {"anions_around": 6.55, "median_bond_angstrom": 2.298}}, "largest_force_left_ev_angstrom": 0.049, "structure_from_learned_potential": {"lattice_angstrom": [[11.192, 0.0, 0.0], [0.0, 11.192, 0.0], [0.0, 0.0, 11.192]], "sites_fractional": [["Sc", 0.7077, 0.5412, 0.5331], ["Sc", 0.1441, 0.8909, 0.5994], ["Sc", 0.9101, 0.6418, 0.0066], ["Y", 0.3726, 0.6036, 0.8627], ["Y", 0.2171, 0.3476, 0.8102], ["O", 0.0529, 0.4291, 0.717], ["O", 0.3074, 0.5187, 0.4596], ["Sc", 0.6345, 0.8509, 0.5416], ["O", 0.4895, 0.0275, 0.8393], ["O", 0.9076, 0.325, 0.2258], ["O", 0.3203, 0.5011, 0.7077], ["O", 0.0492, 0.5545, 0.0892], ["O", 0.8027, 0.203, 0.5482], ["Sc", 0.8475, 0.3066, 0.4102], ["O", 0.3068, 0.4445, 0.961], ["O", 0.8601, 0.6536, 0.6119], ["O", 0.6182, 0.1804, 0.0558], ["O", 0.8177, 0.483, 0.4037], ["Y", 0.3484, 0.245, 0.2367], ["O", 0.4559, 0.8745, 0.0217], ["Y", 0.5572, 0.0139, 0.1257], ["O", 0.0321, 0.3227, 0.4465], ["Sc", 0.8673, 0.7895, 0.7551], ["O", 0.4055, 0.7544, 0.442], ["Y", 0.0483, 0.2205, 0.14], ["O", 0.633, 0.3575, 0.5014], ["Y", 0.5915, 0.8291, 0.8629], ["Sc", 0.6328, 0.1411, 0.883], ["O", 0.1751, 0.1226, 0.2804], ["O", 0.2793, 0.1556, 0.8282], ["O", 0.962, 0.8641, 0.6104], ["O", 0.2652, 0.6988, 0.9974], ["O", 0.5387, 0.6601, 0.1864], ["Y", 0.3919, 0.0724, 0.6772], ["O", 0.1999, 0.7172, 0.5845], ["Y", 0.4731, 0.5739, 0.3579], ["Y", 0.1201, 0.8104, 0.9207], ["Y", 0.4265, 0.3707, 0.5633], ["O", 0.8726, 0.4686, 0.9086], ["O", 0.6546, 0.6973, 0.4328], ["Sc", 0.7447, 0.2699, 0.1416], ["O", 0.066, 0.253, 0.9178], ["O", 0.7627, 0.7009, 0.8844], ["O", 0.7342, 0.1785, 0.3052], ["O", 0.0989, 0.8552, 0.4037], ["Sc", 0.2167, 0.5091, 0.1013], ["Sc", 0.8162, 0.997, 0.3147], ["Y", 0.956, 0.51, 0.2591], ["O", 0.7254, 0.9215, 0.1826], ["O", 0.6905, 0.9761, 0.9487], ["Sc", 0.9531, 0.7461, 0.4742], ["O", 0.8276, 0.615, 0.1611], ["O", 0.1579, 0.9925, 0.0123], ["Sc", 0.9223, 0.538, 0.7444], ["O", 0.5205, 0.5513, 0.5557], ["O", 0.2085, 0.9196, 0.7723], ["O", 0.502, 0.0301, 0.31], ["O", 0.7556, 0.4646, 0.6986], ["O", 0.7133, 0.8766, 0.7003], ["Y", 0.2187, 0.7004, 0.3781], ["Y", 0.5924, 0.1469, 0.4486], ["Y", 0.1605, 0.1718, 0.4812], ["O", 0.2445, 0.2923, 0.6123], ["O", 0.188, 0.352, 0.1819], ["O", 0.9991, 0.6804, 0.834], ["O", 0.2964, 0.8572, 0.2493], ["Sc", 0.6893, 0.4876, 0.8838], ["Y", 0.1185, 0.9437, 0.221], ["Sc", 0.375, 0.658, 0.602], ["Y", 0.0956, 0.0763, 0.8205], ["O", 0.5312, 0.2056, 0.648], ["O", 0.5431, 0.5822, 0.9383], ["O", 0.394, 0.2273, 0.4265], ["O", 0.6358, 0.3237, 0.843], ["O", 0.8651, 0.1889, 0.0286], ["O", 0.4549, 0.741, 0.7401], ["O", 0.7337, 0.9864, 0.4785], ["O", 0.8617, 0.8232, 0.3503], ["O", 0.8004, 0.1708, 0.7825], ["Sc", 0.8952, 0.2886, 0.8872], ["Sc", 0.3869, 0.9349, 0.4048], ["Sc", 0.3786, 0.7525, 0.1309], ["Y", 0.8561, 0.0392, 0.6386], ["O", 0.9509, 0.0437, 0.203], ["O", 0.47, 0.4084, 0.2382], ["O", 0.6863, 0.4244, 0.0663], ["O", 0.2685, 0.0044, 0.5257], ["O", 0.5041, 0.9702, 0.5439], ["O", 0.98, 0.81, 0.0603], ["Sc", 0.337, 0.03, 0.9555], ["Sc", 0.6945, 0.2953, 0.667], ["O", 0.3836, 0.1188, 0.0914], ["Sc", 0.5339, 0.4935, 0.0987], ["Y", 0.8649, 0.9712, 0.0275], ["Y", 0.7182, 0.7351, 0.2503], ["Y", 0.1348, 0.4633, 0.5412], ["O", 0.9451, 0.9431, 0.8422], ["O", 0.3062, 0.6089, 0.2235], ["O", 0.0533, 0.0844, 0.6275], ["O", 0.0517, 0.5994, 0.4075]]}, "structure_after_r2scan": {"lattice_angstrom": [[11.282, 0.044, -0.335], [0.044, 11.056, -0.19], [-0.335, -0.19, 11.125]], "sites_fractional": [["Sc", 0.7102, 0.5377, 0.5316], ["Sc", 0.1414, 0.8951, 0.6022], ["Sc", 0.9283, 0.6449, 0.0164], ["Y", 0.3706, 0.6168, 0.8685], ["Y", 0.2212, 0.3522, 0.8192], ["O", 0.0692, 0.4392, 0.7184], ["O", 0.3157, 0.5205, 0.4615], ["Sc", 0.6171, 0.8465, 0.525], ["O", 0.4691, 0.0297, 0.8381], ["O", 0.9112, 0.3129, 0.2234], ["O", 0.3239, 0.5069, 0.7099], ["O", 0.0609, 0.5559, 0.109], ["O", 0.7947, 0.1932, 0.5346], ["Sc", 0.8585, 0.2948, 0.4032], ["O", 0.3252, 0.4511, 0.9758], ["O", 0.8608, 0.6446, 0.6086], ["O", 0.5933, 0.2015, 0.0492], ["O", 0.8147, 0.4671, 0.4013], ["Y", 0.351, 0.2274, 0.2463], ["O", 0.4657, 0.8637, 0.0236], ["Y", 0.5502, 0.0242, 0.1169], ["O", 0.0354, 0.3253, 0.4511], ["Sc", 0.8577, 0.7841, 0.7514], ["O", 0.4163, 0.7679, 0.4493], ["Y", 0.057, 0.2017, 0.1344], ["O", 0.6264, 0.353, 0.5142], ["Y", 0.5902, 0.8388, 0.859], ["Sc", 0.6075, 0.1552, 0.8787], ["O", 0.1803, 0.1105, 0.2874], ["O", 0.2642, 0.16, 0.8235], ["O", 0.9612, 0.8544, 0.6124], ["O", 0.2584, 0.7158, 0.9959], ["O", 0.5273, 0.642, 0.1736], ["Y", 0.3889, 0.0978, 0.6694], ["O", 0.2089, 0.719, 0.5856], ["Y", 0.4739, 0.5692, 0.3511], ["Y", 0.1096, 0.8245, 0.9179], ["Y", 0.4377, 0.3785, 0.5747], ["O", 0.8862, 0.4817, 0.9153], ["O", 0.6531, 0.686, 0.4156], ["Sc", 0.7448, 0.2672, 0.1358], ["O", 0.0704, 0.2697, 0.9312], ["O", 0.7604, 0.7148, 0.8939], ["O", 0.7265, 0.1708, 0.2909], ["O", 0.091, 0.8503, 0.4067], ["Sc", 0.2235, 0.493, 0.1172], ["Sc", 0.8085, 0.9862, 0.3064], ["Y", 0.9572, 0.4996, 0.2616], ["O", 0.7167, 0.9134, 0.1655], ["O", 0.6844, 0.0009, 0.9337], ["Sc", 0.949, 0.7387, 0.4707], ["O", 0.837, 0.6131, 0.1568], ["O", 0.1295, 0.0175, 0.0126], ["Sc", 0.9288, 0.5336, 0.7461], ["O", 0.5295, 0.5616, 0.5599], ["O", 0.1949, 0.9288, 0.7838], ["O", 0.4884, 0.0415, 0.2983], ["O", 0.7566, 0.4686, 0.7038], ["O", 0.7035, 0.8667, 0.6868], ["Y", 0.2196, 0.7022, 0.3824], ["Y", 0.5987, 0.1477, 0.4437], ["Y", 0.156, 0.1702, 0.482], ["O", 0.2577, 0.288, 0.6186], ["O", 0.1913, 0.3392, 0.1914], ["O", 0.994, 0.6827, 0.8377], ["O", 0.2876, 0.857, 0.2539], ["Sc", 0.7034, 0.4978, 0.8984], ["Y", 0.1026, 0.928, 0.2228], ["Sc", 0.384, 0.6636, 0.6026], ["Y", 0.0704, 0.0942, 0.8177], ["O", 0.5463, 0.2201, 0.6926], ["O", 0.5425, 0.5588, 0.9253], ["O", 0.4035, 0.2213, 0.4442], ["O", 0.7043, 0.3121, 0.8601], ["O", 0.864, 0.1772, 0.0269], ["O", 0.4483, 0.7475, 0.7508], ["O", 0.7234, 0.9735, 0.464], ["O", 0.8561, 0.8124, 0.3404], ["O", 0.8754, 0.1832, 0.7598], ["Sc", 0.8917, 0.2946, 0.9004], ["Sc", 0.3789, 0.9502, 0.4018], ["Sc", 0.3747, 0.7557, 0.1337], ["Y", 0.8563, 0.0286, 0.6269], ["O", 0.9438, 0.0404, 0.2118], ["O", 0.461, 0.3985, 0.2338], ["O", 0.6873, 0.43, 0.0755], ["O", 0.2669, 0.0034, 0.5308], ["O", 0.5055, 0.9903, 0.54], ["O", 0.9903, 0.8177, 0.0704], ["Sc", 0.3182, 0.0287, 0.9376], ["Sc", 0.7165, 0.2939, 0.6711], ["O", 0.3706, 0.1134, 0.0831], ["Sc", 0.5182, 0.4667, 0.0829], ["Y", 0.8584, 0.9713, 0.0219], ["Y", 0.7086, 0.7228, 0.2317], ["Y", 0.15, 0.4713, 0.5491], ["O", 0.9337, 0.9398, 0.8377], ["O", 0.3067, 0.6125, 0.2298], ["O", 0.0508, 0.0738, 0.6113], ["O", 0.0558, 0.5953, 0.412]]}, "run_times": ["r²SCAN and HSE06 on the channel in our DFT code, 2 runs (3 to 12 atoms): 24 to 45 s each on 16 vCPUs (AMD EPYC, Intel Xeon).", "melt, quench and vibrations of the glass with PET-MAD, 6 runs (100 atoms): 1,968 to 2,043 s each on 4 vCPUs (AMD EPYC).", "r²SCAN relaxation of the glass in our DFT code, 6 runs (100 atoms): 74 to 296 s each on 16 vCPUs (AMD EPYC).", "levels of the glass in our DFT code, once with HSE06 and twice with dielectric-dependent PBE0, 6 runs (100 atoms): 212 to 437 s each on 16 vCPUs (AMD EPYC, Intel Xeon).", "melt and quench of the film with PET-MAD, 16 runs (132 atoms): 1,889 to 3,688 s each on 4 vCPUs (AMD EPYC).", "relaxation of the sheet on the film with PET-MAD and D3, 16 runs (168 atoms): 453 to 972 s each on 4 vCPUs (AMD EPYC).", "r²SCAN+rVV10 relaxation of the stack in our DFT code, 16 runs (168 atoms): 81 to 257 s each on 16 vCPUs (AMD EPYC, Intel Xeon)."]}